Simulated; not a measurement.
{"defect": "a vacancy of O", "passivant": "F", "place": "1.0 Å into the amorphous InGaZn₄O₇ from interface 1, amorphous InGaZn₄O₇ under amorphous Al₂O₃", "stack": "amorphous Al₂O₃ on amorphous InGaZn₄O₇", "series": ["the passivants of one O vacancy (at O248, a vacancy of O) in a stack of amorphous Al₂O₃ on amorphous InGaZn₄O₇, by the passivant", "F at the O vacancy of amorphous InGaZn₄O₇ in a stack of amorphous Al₂O₃ on amorphous InGaZn₄O₇, by its depth at interface 1, amorphous InGaZn₄O₇ under amorphous Al₂O₃"], "model": "The clean cell has 273 atoms and is 11.0 × 11.0 Å in the plane. It repeats 14 Å of amorphous InGaZn₄O₇ and 11 Å of amorphous Al₂O₃, with no vacuum. The periodic stack has 14 Å of amorphous InGaZn₄O₇ and 11 Å of amorphous Al₂O₃, with two abrupt interfaces and no hydrogen. Both glasses were melted and quenched together, with walls to keep their cations from mixing, on the learned potential NEP89, and then annealed on the learned potential PET-MAD, while a restraint kept the layers from polarising along the normal. This one was chosen from 10 that r²SCAN relaxed, by their energies, gaps, built-in fields and odd coordinations. r²SCAN aged it by keeping whichever of 490 local disturbances lowered it, and relaxed its atoms and its period at a fixed area. The disorder of so small a cell leaves a built-in field of about 0.6 V/nm in the amorphous Al₂O₃, in r²SCAN. It is one model of many possible local structures.", "method": "Plane-wave PAW DFT in our DFT code, with waves that fade out about a cutoff of 510 eV and end at 561, the one k-point (¼, ¼, ¼) and 0.01 eV of Gaussian smearing. The meta-GGA r²SCAN and the screened hybrid HSE06 each relaxed all the atoms, at a fixed lattice. The learned potential PET-MAD, which knows no charge, relaxed 100 starts of the bare defect and 48 with the passivant, and proposed their forms. Rough neutral single points, and then the relaxed states' orbitals, suggested which charges could be stable with the Fermi level between about -0.1 and 4.1 eV on HSE06's scale below. No charge past ±4 was tried, nor past ±2 in a cell that differs from the clean one only by an O atom or an added H. r²SCAN relaxed the likeliest forms, and any that were built by rule, with the charge +2, +1 or 0 when bare and +1 or 0 with the passivant. In each charge that the bare defect or the passivated one held, it also relaxed any new form among the lowest two that another learned potential found from those forms and 32 or more distortions. For the bare and the passivated defect that search had two rounds, whose starts and forms are counted together, repeats included. The second had more and other distortions, and handed up to twice as many forms to r²SCAN. HSE06 relaxed the lowest of them, and further starts. Each charge's lowest state was then solved again with a free spin and a search for lower electronic states. A charge counts only if it stays at the defect, and its periodic images are removed by this study's own solution of Komsa and Pasquarello's model for layered dielectrics. The single points are only of the charges that HSE06 holds. So small a cell can't show a shallow level. A layer's band edges are calculated apart, in the same functional on a k-mesh, and lined up by the potential at its inner atoms. They are the bulk material's, and lack a thin layer's confinement, though a monolayer's are those of the lone sheet. A crystal's have r²SCAN's shift from spin–orbit coupling, which nothing else has, and a glass's lie in the tails of its bands. No energy has vibrations or temperature.", "known_errors": "Against 10 measured activation energies of H₂'s reaction with dangling bonds and of the H's loss, with zero-point terms, HSE06 was 0.35 eV off on average (16% of their size). That missed our marks, but beat predicting no change between like cases. The others' mean misses were: HISS 0.36 eV (17%), r²SCAN 0.39 eV (18%). At the Si and Ge of a channel, its barriers counted from H₂ in the gas were on average 0.33 eV too low (21%), and its energies to free an H atom 0.48 eV too high (18%). Some of the measured barriers count from H₂ dissolved in the oxide, which could move that first error by 0.1 eV (6%) either way. Those are all in Si, SiGe, SiC or SiO₂, and no other material's, passivant's or step's energy was checked. r²SCAN's anharmonic X–H stretches were on average 2.6% from 12 measured ones, some of them on free surfaces. That failed our check, as it did no better between like cases than predicting no change. Against 10 measured levels of dangling bonds at Si and SiC under SiO₂, HSE06 was 0.58 eV off on average (28% of the gap). That failed our check, as it did no better between like cases than predicting no change. On Si its +1/0 levels were on average 0.31 eV too low (28%), and its 0/−1 levels 0.13 eV too high (12%). On SiC those of a C adatom over a second-layer C, which may not be the measured centre, were 2.01 eV too high (62%). Against 46 measured levels of main-group defects in bulk crystals, placed in the middle of such stacks' channels, HSE06 gave a value for 43, and was 0.13 eV off on average (7% of the gap). That missed our marks, but beat predicting no change between like cases. Against 24 measured levels of transition metals placed likewise, HSE06 was 0.18 eV off on average (13% of the gap). That passed our check. Against 9 measured levels in insulators, which are less surely assigned, HSE06 gave a value for 7, and was 0.54 eV off on average (8% of the insulator's calculated gap), mostly too low. That missed our marks, but beat predicting no change between like cases. Against 36 measured valence offsets at insulators, HSE06 was 0.73 eV off on average (36% of their size), mostly too low. That missed our marks, but beat predicting no change between like cases. HSE06's isotropic hyperfine couplings were a median of 22% from 9 measured ones. That missed our marks, but beat predicting no change between like cases. A 4×4 k-mesh moved r²SCAN's formation energies of seven defects by up to 0.03 eV (about 1%) in a stack on Si that is 12 Å wide, and a Si vacancy's by 0.18 eV (about 5%) in one of 11 Å. The search for forms had one round unless the method says two, and it can miss a lower one, above all in a glass. After one round, a harder search put some charge over 0.1 eV lower in r²SCAN in 18 of 70 random defects, by 0.55 eV on average (19% of those formation energies) and up to 1.3. After two, a third round did so in 8 of 50 others, by 0.47 eV on average (23% of those formation energies) and up to 1.0. A state with fewer than two unpaired electrons had our DFT code's light search for lower electronic states, and its standard one lowered none of 180 such states. In 139 defects, VASP's r²SCAN levels on the same structures differed by 0.02 eV on average (0.8% of the first layer's HSE06 gap). In 73 cases drawn at random, a wider search from another seed found a passivated form over 0.1 eV lower in r²SCAN for 21, by up to 3.44 eV (74% of its binding energy). In 69 cases, VASP's r²SCAN binding energy on the same structures differed by 0.03 eV on average (0.5%).", "notes": ["The lone interstitial: In HSE06's charge −1 it brings the new bonds In18–F274 and Zn41–F274. Charge +1 is lower in part of the gap, with holes in a new bond between two of the stack's anions beside the F. At the valence edge only the ion is used, since such a glass can trap holes in that way by itself.", "In HSE06 the valence band of amorphous Al₂O₃ reaches into the gap of amorphous InGaZn₄O₇, to 0.18 eV, so a level or a Fermi level under that lies in that band.", "Bare: In charge +1 and 0 the atoms ended in different forms in HSE06 and r²SCAN, so part of their difference is one of structure.", "Bare: No vacancy was annealed. An ionic glass can close up around an ionised one, so charge +2 may reach lower forms, which would raise its levels. In two bulk cells of amorphous IGZO, anneals gained 0.5 to 0.9 eV, though much of that may have been the glass's own ageing.", "Bare: A level within about 1 eV of an edge of amorphous InGaZn₄O₇ may be that of a carrier which the glass traps by itself, beside the defect.", "Bare: At a level outside the gap of amorphous InGaZn₄O₇, one of the two charges would in time give its carrier to those bands. It stays at the defect here, since this thin cell's gap is wider or its own atoms hold it.", "With the passivant: Other charges were tried only in r²SCAN, which gave none that HSE06 took up. This cell can't show a shallow level.", "Bare: In HSE06's charge 0 the atoms that have moved or rebonded reach nearly or right across the cell, so that form may need its own periodic images. "], "conventions": "Edges, levels and orbitals count from each functional's own valence edge of amorphous InGaZn₄O₇, where that layer comes nearest to the bare defect, though a lone interstitial inside that layer counts from the edge at its own place. A built-in field makes that edge vary with depth, which moves any energy that changes the charge. A binding energy is what it takes to remove the passivant, and a reaction energy is negative where passivation gives energy off. An energy at an edge or at mid-gap has the Fermi level there in amorphous InGaZn₄O₇, and each defect in its lowest held charge. Atoms keep their numbers in the clean stack, added ones follow those, and z runs across the layers. Each near atom is at its periodic image nearest the defect, so a bond may cross the cell's edge. An IAO charge is an atom's charge in our DFT code's intrinsic atomic orbitals.", "band_edges_eV": {"HSE06": {"amorphous InGaZn₄O₇": {"valence": 0.0, "conduction": 2.47}, "amorphous Al₂O₃": {"valence": 0.18, "conduction": 5.61}}, "HISS": {"amorphous InGaZn₄O₇": {"valence": 0.0, "conduction": 3.4}, "amorphous Al₂O₃": {"valence": 0.09, "conduction": 6.6}}, "TASK": {"amorphous InGaZn₄O₇": {"valence": 0.0, "conduction": 2.25}, "amorphous Al₂O₃": {"valence": 0.04, "conduction": 6.16}}, "r²SCAN": {"amorphous InGaZn₄O₇": {"valence": 0.0, "conduction": 1.32}, "amorphous Al₂O₃": {"valence": 0.12, "conduction": 4.5}}}, "binding_energy_eV": {"against a free F atom": {"with both in charge +1": {"HSE06": 6.27, "HISS": 6.44, "r²SCAN": 6.5}, "at the valence edge": {"HSE06": 3.06, "HISS": 2.68, "r²SCAN": 4.25}, "at mid-gap": {"HSE06": 4.29, "HISS": 4.38, "r²SCAN": 4.91}, "at the conduction edge": {"HSE06": 5.53, "HISS": 5.32, "r²SCAN": 5.57}}, "against interstitial F, as found at one place 7.0 Å into the amorphous InGaZn₄O₇": {"at the valence edge, with that as the fluoride ion": {"HSE06": 1.37, "r²SCAN": 1.34}, "at mid-gap, with that as the fluoride ion": {"HSE06": 1.37, "r²SCAN": 1.34}, "at the conduction edge, with that as the fluoride ion": {"HSE06": 1.37, "r²SCAN": 1.34}, "at mid-gap, with that in its lowest charge, which in HSE06 is +1": {"HSE06": 1.28, "r²SCAN": 1.34}}}, "reaction_energy_at_mid-gap_eV": {"exchanging atoms with F₂ molecules": {"HSE06": -3.52, "HISS": -3.73, "r²SCAN": -4.06}, "from HF, giving off 1/2 H₂": {"r²SCAN": -1.24}}, "effect on the gap of amorphous InGaZn₄O₇": {"bare, it has the charge +2 across the gap, as a fixed charge or an ionised donor; with the passivant, it has the charge +1 across the gap, as a fixed charge or an ionised donor": ["HSE06", "r²SCAN"], "bare, it has a deep level in the gap; with the passivant, it has the charge +1 across the gap, as a fixed charge or an ionised donor": ["HISS"]}, "lowest_held_charges_as_the_Fermi_level_rises_through_that_gap": {"bare": {"HSE06": ["+2"], "HISS": ["+2", "0"], "TASK": ["+2", "0"], "r²SCAN": ["+2"]}, "passivated": {"HSE06": ["+1"], "HISS": ["+1"], "r²SCAN": ["+1"]}}, "charge_transition_levels_eV": {"bare": {"+2/+1, which are never the lowest together in HSE06": {"HSE06": 3.21, "HISS": 3.76, "TASK": 2.41, "r²SCAN": 2.24}, "+2/0": {"HSE06": 2.54, "HISS": 3.02, "TASK": 1.92, "r²SCAN": 1.68}, "+1/0, which are never the lowest together in HSE06": {"HSE06": 1.88, "HISS": 2.27, "TASK": 1.42, "r²SCAN": 1.12}}, "passivated": "No deep level was found."}, "agreement_of_the_functionals": {"spread_of_the_binding_energy_at_mid-gap": "0.62 eV, or 14% of HSE06's binding energy", "all_give_the_reaction_with_the_elements_one_sign": true, "all_give_one_effect_on_the_gap": false}, "bare_at_mid-gap_in_HSE06": [{"charge": "+2", "net_spin_moment_mu_B": 0, "atoms": [{"atom": "Al185", "bonds_angstrom": {"O203": 1.704, "O197": 1.72, "O116": 1.773, "O94": 1.941}, "bond_angles_degrees": [86.6, 104.8, 114.4, 116.2, 117.0, 117.7], "iao_charge": 1.32, "iao_charge_in_the_clean_stack": 1.28}, {"atom": "Ga4", "bonds_angstrom": {"O115": 1.833, "O77": 1.871, "O104": 1.903, "O215": 1.918}, "bond_angles_degrees": [88.2, 103.2, 108.7, 109.5, 117.1, 129.6], "iao_charge": 1.14, "iao_charge_in_the_clean_stack": 1.13}, {"atom": "Ga5", "bonds_angstrom": {"O143": 1.826, "O259": 1.837, "O74": 1.863, "O112": 1.899}, "bond_angles_degrees": [91.5, 93.7, 111.4, 112.8, 120.3, 125.6], "iao_charge": 0.97, "iao_charge_in_the_clean_stack": 1.02}, {"atom": "Ga9", "bonds_angstrom": {"O258": 1.787, "O247": 1.803, "O77": 1.845, "O237": 1.903}, "bond_angles_degrees": [90.5, 96.2, 111.4, 113.7, 120.3, 125.8], "iao_charge": 1.08, "iao_charge_in_the_clean_stack": 1.06}, {"atom": "O104", "bonds_angstrom": {"Al186": 1.757, "Ga4": 1.903, "Zn38": 1.903}, "bond_angles_degrees": [102.7, 119.1, 125.0], "iao_charge": -0.98, "iao_charge_in_the_clean_stack": -1.06}, {"atom": "In13", "bonds_angstrom": {"O271": 2.065, "O98": 2.074, "O86": 2.196, "O76": 2.201, "O131": 2.291}, "iao_charge": 1.06, "iao_charge_in_the_clean_stack": 1.06}, {"atom": "O112", "bonds_angstrom": {"Ga5": 1.899, "Zn51": 1.964, "Zn46": 2.042, "Zn64": 2.102}, "bond_angles_degrees": [85.3, 87.1, 110.0, 117.2, 119.4, 140.2], "iao_charge": -1.2, "iao_charge_in_the_clean_stack": -1.27}, {"atom": "Zn24", "bonds_angstrom": {"O203": 1.95, "O247": 1.999, "O255": 2.001, "O237": 2.159, "O273": 2.19}, "iao_charge": 1.54, "iao_charge_in_the_clean_stack": 1.56}], "distances_across_the_defect_angstrom": {"Ga4–Ga5": 4.86, "Al185–Ga5": 4.95, "Al185–Ga4": 5.95}, "new_bonds_angstrom": {"Ga4–O104": 1.9, "Ga5–O112": 1.9, "O94–Al185": 1.94}, "broken_bonds_angstrom": {"Ga9–O104": 2.85, "In13–O112": 3.15, "Zn24–O104": 3.2, "Zn48–O94": 2.56}, "largest_move_of_a_host_atom_angstrom": {"within 5 Å": 1.29, "beyond": 0.84}, "included_correction_for_periodic_images_eV": 0.15}], "passivated_in_HSE06": [{"charge": "+1", "net_spin_moment_mu_B": 0, "atoms": [{"atom": "F274", "bonds_angstrom": {"Al185": 1.731}, "iao_charge": -0.6}, {"atom": "Ga9", "bonds_angstrom": {"O258": 1.787, "O247": 1.793, "O77": 1.848, "O237": 1.903}, "bond_angles_degrees": [92.3, 95.2, 112.2, 114.5, 119.7, 124.4], "iao_charge": 1.08, "iao_charge_in_the_clean_stack": 1.06}, {"atom": "O104", "bonds_angstrom": {"Al186": 1.75, "Ga4": 1.89, "Zn38": 1.906}, "bond_angles_degrees": [105.7, 117.3, 125.6], "iao_charge": -0.98, "iao_charge_in_the_clean_stack": -1.06}, {"atom": "In13", "bonds_angstrom": {"O271": 2.068, "O98": 2.075, "O86": 2.195, "O76": 2.198, "O131": 2.288}, "iao_charge": 1.06, "iao_charge_in_the_clean_stack": 1.06}, {"atom": "O112", "bonds_angstrom": {"Ga5": 1.92, "Zn51": 1.963, "Zn46": 2.031, "Zn64": 2.069}, "bond_angles_degrees": [85.6, 87.3, 109.6, 113.6, 120.9, 140.5], "iao_charge": -1.21, "iao_charge_in_the_clean_stack": -1.27}, {"atom": "Zn24", "bonds_angstrom": {"O203": 1.885, "O247": 2.009, "O255": 2.053, "O237": 2.171, "O273": 2.182}, "iao_charge": 1.54, "iao_charge_in_the_clean_stack": 1.56}, {"atom": "Zn64", "bonds_angstrom": {"O88": 1.916, "O103": 2.036, "O219": 2.052, "O112": 2.069}, "bond_angles_degrees": [82.3, 88.2, 95.5, 102.5, 141.8, 166.1], "iao_charge": 1.48, "iao_charge_in_the_clean_stack": 1.49}, {"atom": "O90", "bonds_angstrom": {"Ga11": 1.927, "In14": 2.147, "Zn55": 2.162, "In12": 2.368}, "bond_angles_degrees": [83.3, 90.2, 101.5, 102.8, 123.5, 134.9], "iao_charge": -0.93, "iao_charge_in_the_clean_stack": -0.96}], "new_bonds_angstrom": {"Ga4–O104": 1.89, "Ga5–O112": 1.92, "Al185–F274": 1.73}, "broken_bonds_angstrom": {"Ga9–O104": 2.86, "In13–O112": 3.14, "Zn24–O104": 3.23, "Zn64–O90": 2.7}, "largest_move_of_a_host_atom_angstrom": {"within 5 Å": 1.24, "beyond": 0.88}, "included_correction_for_periodic_images_eV": 0.01, "near_atoms_angstrom": {"F274": [0.0, 0.0, 0.0], "Al185": [-1.5, -0.83, 0.24], "Zn34": [-0.92, 1.8, 1.04], "O203": [-2.26, 0.41, 1.13], "O197": [-2.27, -1.04, -1.28], "O114": [1.72, -1.7, 1.56], "O116": [-1.34, -2.3, 1.24], "Ga5": [-0.18, 1.73, -2.52], "O81": [1.65, -2.04, -1.8], "O215": [0.86, 2.79, 1.31], "O74": [0.12, 0.05, -3.26], "O143": [-1.86, 1.94, -1.84], "Al180": [0.24, -2.49, 2.15], "O259": [1.13, 2.66, -1.61], "O77": [3.05, 1.26, -0.27], "Ga4": [2.51, 1.84, 1.42], "Zn62": [2.21, -2.68, -0.06], "Zn24": [-3.85, 1.41, 1.01], "O255": [-2.75, 3.14, 1.1], "O258": [4.25, -1.02, -1.03], "Ga9": [4.73, 0.48, -0.19], "Zn46": [1.46, 0.89, -4.47], "O112": [0.34, 2.56, -4.17], "O237": [-4.78, 1.37, -0.96], "O104": [4.22, 2.61, 1.65], "O273": [-4.11, 2.05, 3.08], "O247": [-5.38, 0.14, 1.33], "O88": [3.19, 3.17, -3.74], "Zn64": [1.59, 4.19, -3.93], "Zn38": [4.18, 4.24, 0.67], "O76": [-0.16, 0.13, -6.16], "In14": [2.7, -3.82, -4.02], "O219": [1.93, -5.21, -2.69], "Zn51": [-0.88, 3.75, -5.14], "Al186": [5.16, 2.58, 3.12], "O98": [2.57, 1.28, -6.0], "O103": [0.06, 5.37, -4.58], "In13": [0.92, 1.77, -7.16], "Zn55": [4.61, 4.46, -4.21], "O86": [-0.77, 3.16, -6.96], "O90": [3.28, -5.33, -5.42], "O131": [2.02, 3.65, -7.85], "O271": [-0.1, 1.16, -8.86], "In12": [5.14, -4.35, -6.5], "Ga11": [2.58, -5.45, -7.21]}}], "higher_forms_with_the_passivant": {"charge +1": {"HSE06": [{"eV_higher": 0.15, "net_spin_moment_mu_B": 0, "new_bonds_angstrom": {"Ga4–O104": 1.89, "Ga5–F274": 2.0, "Al185–F274": 1.82}, "broken_bonds_angstrom": {"Ga9–O104": 2.85, "Zn24–O104": 3.25}}], "r²SCAN": [{"eV_higher": 0.15, "net_spin_moment_mu_B": 0, "new_bonds_angstrom": {"Ga4–O104": 1.89, "Ga5–F274": 2.01, "Al185–F274": 1.82}, "broken_bonds_angstrom": {"Ga9–O104": 2.83}}, {"eV_higher": 0.22, "net_spin_moment_mu_B": 0, "new_bonds_angstrom": {"Ga4–F274": 2.02, "Ga5–O112": 1.89, "Zn34–O143": 2.19, "Al185–F274": 1.84}, "broken_bonds_angstrom": {"In13–O112": 3.05, "Zn34–O222": 2.6, "Zn64–O90": 2.53}}, {"eV_higher": 0.64, "net_spin_moment_mu_B": 0, "new_bonds_angstrom": {"Ga4–O104": 1.91, "Ga5–F274": 1.86, "Zn34–F274": 1.98, "O94–Al185": 1.99}, "broken_bonds_angstrom": {"Ga9–O104": 2.84, "Zn48–O94": 2.31}}]}}, "charges_tried_and_not_held_with_the_passivant": {"r²SCAN": {"0": "an electron lay in the stack's own empty states, wholly or in part"}}, "run_times": ["r²SCAN relaxation in our DFT code, 47 runs (272 to 274 atoms): 41 to 497 s each on 16 vCPUs (AMD EPYC, Intel Xeon).", "search of the defect's forms with the learned potential PET-MAD, 6 runs (272 to 274 atoms): 319 to 671 s each on 16 vCPUs (AMD EPYC).", "r²SCAN single point with a search for lower states in our DFT code, 6 runs (272 to 274 atoms): 125 to 242 s each on 16 vCPUs (AMD EPYC).", "r²SCAN rough single points on the proposed forms in our DFT code, 13 runs (272 to 274 atoms): 83 to 219 s each on 16 vCPUs (AMD EPYC, Intel Xeon).", "relaxations with a learned potential, and not DFT, 10 runs (272 to 274 atoms): 8 to 20 s each on one shared H100.", "HSE06 relaxation in our DFT code, 6 runs (272 to 274 atoms): 317 to 564 s each on 16 vCPUs (AMD EPYC).", "HSE06 single point with a search for lower states in our DFT code (273 atoms): 607 s on 32 vCPUs (AMD EPYC).", "HSE06 relaxation in our DFT code, 2 runs (272 to 274 atoms): 464 to 873 s each on 32 vCPUs (AMD EPYC).", "HSE06 relaxation in our DFT code, 3 runs (272 to 273 atoms): 16 to 45 s each on one H200.", "HSE06 single point with a search for lower states in our DFT code, 4 runs (272 to 274 atoms): 36 to 44 s each on one H200.", "HSE06 single point with a search for lower states in our DFT code, 3 runs (272 to 274 atoms): 39 to 52 s each on one H100.", "HISS single point with a search for lower states in our DFT code, 4 runs (272 to 273 atoms): 62 to 87 s each on one H200.", "HISS single point with a search for lower states in our DFT code (273 atoms): 625 s on 32 vCPUs (AMD EPYC).", "TASK single point with a search for lower states in our DFT code, 4 runs (272 to 273 atoms): 135 to 313 s each on 16 vCPUs (AMD EPYC, Intel Xeon).", "HSE06 relaxation in our DFT code (274 atoms): 38 s on one H100."]}